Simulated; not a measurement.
{"film": "amorphous In–Zn oxide (In:Zn = 1:5)", "defect": "one H in an oxygen vacancy", "method": "Plane-wave PAW DFT in VASP 6.6.1, with the potentials In_d, Ga_d_GW, Zn, O and H, at 450 eV, in a periodic amorphous cell of about 72 metal atoms, made self-consistent at the one k-point (¼, ¼, ¼). Each run begins with a rough one in PBEsol, which in a charged cell gives a BRMIX warning, as it starts from neutral atoms. Every run is a single point at a structure that r²SCAN relaxed in our DFT code, in a cell that a learned potential had quenched. A defect's structure is a minimum from a search about one site. It needn't be the lowest there, nor its charge the stable one. The cell has one defect for about 100 O, and a uniform background cancels any charge. Its O are matched to the perfect film's by the least movement, which also names any vacant site, and a distance from the defect is from the nearest of that site and its H. r²SCAN and LAK are meta-GGAs, and HSE06 is a screened hybrid. A shift is a core electron's binding energy, as XPS sees it, less its element's mean in the perfect cell. An initial-state shift has no hole, and is that of the depth of r²SCAN's 1s level, for the metals too. A shift with the hole comes from the cost in total energy of taking an electron from one atom's O 1s, In 3d, Ga 2p or Zn 2p shell and out of the cell, while the valence electrons relax, without spin, and the atoms and the other core electrons are held. That cost less the 1s level's depth is set against its mean over eight O, or two atoms of that metal, drawn at random from the perfect cell, and the difference is added to the initial-state shift. A defect's cell is aligned with the perfect one on the levels of the half of the atoms that lie furthest from the defect. The atoms described are any hydroxyl's O, the nearest metal to any H on metal and, where electrons are trapped, the nearby metal or pair of metals whose spheres gain most s electrons in r²SCAN. Beside an H, those must also match the metals that hold the electrons in our DFT code. If that leaves no O or no metal, the most changed one is added, which is that within 4 Å whose 1s level the defect moves most, up or down. In, Ga and Zn count as bonded to O within 2.65, 2.35 and 2.5 Å, and to H within 2.45, 2.2 and 2.25, and H to O within 1.3.", "film's_making": "The film is modelled by 6 cubic, periodic and stoichiometric cells of 150 atoms, with no surface and no hydrogen of their own. A learned potential cooled each from a melt, at 30 K/ps from 1,900 to 700 K, at no pressure. Most compositions were cooled more slowly, but those like this one then tend to crystallise. 2 more of this film's cells were dropped for beginning to crystallise. r²SCAN relaxed the cells to zero pressure, though a cube keeps a shear stress of about 1 GPa, and aged them: it put a vacancy (neutral, and +2) or a proton at each O, or a hydride beside each metal atom, relaxed, undid that and relaxed again, and kept any form that was over 0.04 eV lower with no O–O or metal–metal bond. A wider search can still find lower ones. A sputtered or ALD film isn't made so, and its structure may differ.", "known_errors": "An initial-state shift can have the wrong sign beside a defect: in our first 450 or so defects, r²SCAN's hole added 0.4 to 1.0 eV at a hydroxyl, and took 0.3 to 1.0 eV from a metal with trapped electrons, 0.2 ± 0.1 from a hydride's metal and 0.1 ± 0.2 from an O beside a vacancy. Beside a charged defect that was alone, with no free carriers, the shifts would be roughly 0.2 eV higher for each positive charge and lower for each negative one, which can be 100% of them, and that isn't added. The few drawn atoms leave the zero of the shifts with a hole unsure by about 0.04 eV, or 8% of a shift of 0.5 eV. In five defects' cells, a cutoff of 600 eV or four k-points moved r²SCAN's shifts by at most 0.01 eV, or 2% of their mean size. Between gases, such shifts were within about 5% of those of PySCF with all electrons, though each metal had only two or three gases. No larger cell was tried, and no second code has repeated a film.", "lab_check": "Against hydroxyls' measured O 1s shifts in eight crystalline hydroxides and oxyhydroxides, r²SCAN's were 14% (0.16 eV) off on average, mostly too small, which passes our bar of 25%. LAK's and HSE06's were 12% off. In amorphous InGaZnO₄, ZnGa₂O₄ and ZnAl₂O₄, seven separations of O 1s from a metal's line, less the same in that metal's own oxide, were 92% (0.23 eV) off in r²SCAN, which misses that bar, though the sources themselves scatter by 0.1 to 0.3 eV. The shifts of metal–metal bonds in GaSe and InSe had the right sign and were 33% too small, but are too few for a test. No shift at a vacancy or a hydride was checked.", "series": "XPS shifts: single H atoms in oxygen vacancies in amorphous In–Zn oxide (In:Zn = 1:5)", "cell": {"name": "cell 6, site 72", "atoms_with_no_defect": "In12 Zn60 O78", "side_Å": 12.22, "film's_density_g/cm³": 5.92}, "charge": "−1", "hydrogen_is": "H on metal", "metals_about_the_vacant_site_in_the_perfect_film": "In2Zn", "atoms_within_4_Å_of_the_defect_or_described_below,_by_their_numbers_in_this_cell,_xyz_in_Å": "the vacant site: -0.82 -1.27 0.51; H 149: 0.00 0.00 0.00; In 2: 0.49 -1.95 1.39; Zn 21: -2.28 -0.79 1.50; Zn 30: 0.23 1.12 1.46; In 5: 0.52 0.19 -1.78; In 8: -1.63 -2.56 -1.54; O 109: -0.76 1.83 -1.63; O 137: 1.65 -0.15 1.97; O 140: 2.46 0.40 -1.01; O 91: -2.02 1.14 1.38; O 144: -2.65 -0.74 -1.49; O 139: -0.13 -3.75 -0.60; Zn 31: -2.38 1.67 -0.49; O 90: 1.17 2.68 0.58; O 85: 0.25 -1.79 -2.39; Zn 62: -1.25 -4.32 0.90; Zn 70: 3.13 -0.59 0.57; O 78: 2.29 -2.33 0.22; O 127: -2.91 -3.68 -0.32; O 94: -2.30 -1.11 3.52; O 113: -2.43 -3.74 2.33; Zn 12: -0.10 3.46 -0.66; O 123: -4.32 -0.99 1.14; Zn 13: 2.56 2.33 -0.87; Zn 15: -1.35 -2.84 3.68; Zn 25: -3.96 -2.91 1.15; O 108: 0.63 -2.65 3.52; Zn 28: 1.80 -2.81 -1.63; O 93: -0.05 1.71 3.39; O 105: 0.64 0.90 -3.81", "about_this_form": ["In r²SCAN this form's highest filled level lies over the conduction edge or within 0.3 eV of it, so in a larger cell the band may take its electrons.", "Its H is bonded as at charge +1, and metals nearby trap the two further electrons. Except in Ga-rich films with no In, such forms nearly always lie over their site's form at +1 in HSE06, even with the Fermi level at the conduction edge."], "atoms": [{"line": "O 1s of atom 109", "is": "the most changed O within 4 Å", "neighbours_(and_how_many_O_each_metal_has)": "Zn at 1.96 Å (5 O), Zn at 1.99 Å (4 O), Zn at 2.01 Å (4 O), In at 2.08 Å (4 O)", "from_the_defect_Å": 2.57, "in_the_perfect_film": "Zn at 2.00 Å (5 O), Zn at 2.01 Å (4 O), In at 2.03 Å (4 O), Zn at 2.08 Å (4 O)", "moved_from_there_Å": 0.3, "initial-state_shift_in_r²SCAN_eV": -0.39, "of_which_the_change_from_the_perfect_film_eV": -0.46, "shift_with_the_hole_eV": {"r²SCAN": -0.36, "LAK": -0.38, "HSE06": -0.39}}, {"line": "Zn 2p of atom 30", "is": "the nearest metal to an H on metal", "neighbours": "O at 1.98, 2.02, 2.04 and 2.25 Å; H at 1.85 Å; nearest metal In at 3.09 Å", "from_the_defect_Å": 1.85, "in_the_perfect_film": "O at 1.96, 2.01, 2.05 and 2.19 Å; nearest metal Zn at 3.07 Å", "moved_from_there_Å": 0.14, "initial-state_shift_in_r²SCAN_eV": -0.08, "of_which_the_change_from_the_perfect_film_eV": 0.05, "shift_with_the_hole_eV": {"r²SCAN": -0.29, "LAK": -0.28, "HSE06": -0.33}}, {"line": "In 3d of atom 2", "is": "a metal with a share of the trapped electrons", "neighbours": "O at 2.18, 2.22 and 2.24 Å; H at 2.45 Å; nearest metal Zn at 2.98 Å", "from_the_defect_Å": 1.72, "in_the_perfect_film": "O at 2.09, 2.12, 2.16, 2.24, 2.35 and 2.44 Å; nearest metal Zn at 3.07 Å", "moved_from_there_Å": 0.48, "s_electrons_gained_in_r²SCAN": 0.18, "initial-state_shift_in_r²SCAN_eV": 0.2, "of_which_the_change_from_the_perfect_film_eV": 0.2, "shift_with_the_hole_eV": {"r²SCAN": -0.51, "LAK": -0.5, "HSE06": -0.62}}], "other_atoms_within_4_Å": {"columns": "the atom (and its neighbours), its distance from the defect in Å, its initial-state shift in r²SCAN, and the change in that from the perfect film, in eV", "rows": ["Zn 21 (3 O, was 4 O) 1.82 0.52 0.69", "In 5 (4 O and 1 H, was 4 O) 1.87 -0.13 -0.46", "In 8 (5 O, was 6 O) 2.56 -0.20 0.20", "O 137 (InZn3) 2.58 -0.74 -0.10", "O 140 (InZn3) 2.69 -0.06 -0.34", "O 91 (Zn4) 2.70 -0.01 0.10", "O 144 (In2Zn, was In2Zn2) 2.76 -0.33 0.23", "O 139 (InZn3, was In2Zn2) 2.80 -0.45 -0.04", "Zn 31 (4 O, was 5 O) 2.95 -0.51 -0.03", "O 90 (Zn4) 2.98 0.09 0.00", "O 85 (In2Zn2) 3.00 0.22 -0.35", "Zn 62 (4 O) 3.10 -0.31 -0.06", "Zn 70 (4 O) 3.23 -0.51 -0.10", "O 78 (InZn3) 3.27 -0.22 -0.10", "O 127 (InZn3) 3.30 -0.64 -0.07", "O 94 (InZn3) 3.35 0.30 0.06", "O 113 (Zn4) 3.46 -0.38 -0.06", "Zn 12 (4 O) 3.52 0.15 -0.09", "O 123 (InZn3) 3.57 0.27 -0.05", "Zn 13 (4 O) 3.57 -0.12 -0.04", "Zn 15 (4 O) 3.58 -0.30 0.09", "Zn 25 (4 O) 3.60 -0.07 0.00", "O 108 (In2Zn2) 3.61 0.03 -0.10", "Zn 28 (5 O, was 4 O) 3.71 -0.32 -0.14", "O 93 (Zn4) 3.80 0.01 0.05", "O 105 (InZn3) 3.97 -0.21 -0.19"]}, "initial-state_shifts_in_r²SCAN_of_the_cell's_77_O": {"mean_change_from_the_perfect_film_of_the_16_within_4_Å_eV": -0.09, "greatest_eV": {"here": 0.53, "at_the_same_sites_in_the_perfect_film": 0.56}, "number_over_+0.8_eV": {"here": 0, "at_the_same_sites_in_the_perfect_film": 0}}, "rough_addition_to_the_shifts_beside_the_defect_if_it_were_alone,_with_no_background_or_free_carriers,_as_a_point_charge_in_the_film's_calculated_static_permittivity_eV": -0.23, "mean_seconds_for_one_hole_on_16_vCPUs,_with_the_last_two_starting_from_r²SCAN's_orbitals": {"the start in PBEsol": 128, "r²SCAN": 207, "LAK": 294, "HSE06": 1800}, "run_times": ["r²SCAN ground state, with core levels and field gradients, in VASP, 2 runs (150 atoms): 516 to 695 s each on 16 vCPUs (AMD EPYC).", "single points with a core hole in r²SCAN, then LAK, then HSE06, in VASP, 3 runs (150 atoms): 1,474 to 3,348 s each on 16 vCPUs (AMD EPYC).", "LAK ground state, with core levels and field gradients, in VASP (150 atoms): 406 s on 16 vCPUs (AMD EPYC).", "HSE06 ground state, with core levels and field gradients, in VASP (150 atoms): 2,979 s on 16 vCPUs (AMD EPYC)."]}